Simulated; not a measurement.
{"formula": "LaPt2B", "space_group": "P6_222", "property": "vacancy", "of": {"defect": "La vacancy", "charge": 0}, "method": {"name": "r²SCAN supercell, relaxed in a fixed cell", "program": "dft", "known_error": "In 25 pure metals the vacancy's energy was 0.3 eV from the measured one on average and up to 1.1 eV off; no alloy or metallic compound was checked, and of magnetic compounds only two oxides, whose O vacancies were 0.3 and 0.9 eV too high."}, "notes": ["It is in a supercell of 48 atoms that repeats every 9.7 Å.", "In the compound the chemical potential of La is at most its element's, and wherever it is lower, the vacancy costs less by as much.", "The values leave out spin–orbit coupling."], "structure": {"cell": {"a": 5.553, "c": 7.978}, "sites": [["La", "3c", 0.5, 0, 0], ["Pt", "6i", 0.1544, 0.3088, 0], ["B", "3d", 0.5, 0, 0.5]], "relaxed_in": "r²SCAN", "starting_structure": "a measured one from the Crystallography Open Database"}, "values": {"formation_energy_with_its_atom_put_in_its_element_eV": 3.83, "the_same_with_no_atom_moved_eV": 4.22, "element_as": "double hcp La (space group P6_3/mmc)", "change_of_net_moment_muB": 0.0}, "ground_state": {"method": "r²SCAN", "program": "dft", "energy_above_hull_meV_per_atom": 0, "magnetic_order": "none"}, "notes_on_the_results": {"notes": ["Relaxing moves the nearest atoms: 4 B by 0.04 Å inwards; 10 Pt by between 0.10 Å inwards and 0.07 Å outwards.", "A learned potential (PET-OMat) gave DFT its first guess, and found no other low minimum by pushing the atoms around this vacancy."]}, "run_times": {"this_property": ["The learned potential PET-OMat, relaxations of a supercell with a vacancy (47 atoms, 1 defect position): 34 s on 16 vCPUs (AMD EPYC).", "r²SCAN relaxation in a fixed cell, 2 runs (3×3×3 k-mesh, 5 steps): 41 s (48 atoms) and 51 s (47 atoms) on 16 vCPUs (AMD EPYC).", "r²SCAN single point, 4 runs (47 atoms): from 32 s (3×3×3 k-mesh) to 2.8 min (189 k-points) on 16 vCPUs (AMD EPYC), summing to 5.4 min.", "r²SCAN single point, 2 runs (12 atoms): 17 s (108 k-points) and 69 s (756 k-points) on 4 vCPUs (AMD EPYC).", "Together these used 2.1 vCPU-hours.", "Its runs, timed or not, include those on the perfect crystal, but not any shared ones behind its element's energy."]}}